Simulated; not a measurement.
{"formula": "Mn2GaCr3Se8", "space_group": "R-3m", "property": "altermagnetism and spin splitting", "method": {"name": "r²SCAN", "program": "dft", "known_error": "Its classing of a given order agreed with a second analysis for all 137 antiferromagnets in our tests, so it is as sure as the calculated order and structure."}, "notes": ["In the calculated order, spins are parallel out to 4.42 Å, and opposed in all of the Cr–Mn pairs at 4.44 Å and in none of the Mn–Mn pairs at 4.60 Å. The real crystal's pattern can be another.", "The remaining notes are on the crystal's structure and ground state.", "r²SCAN can choose the wrong magnetic order, or give one to a crystal that really has none."], "caution": "The crystal's structure or ground state is in some doubt; see the notes after the results.", "structure": {"cell": {"a": 7.552, "c": 18.51}, "sites": [["Mn", "6c", 0, 0, 0.3757], ["Ga", "3a", 0, 0, 0], ["Cr", "9d", 0.5, 0, 0.5], ["Se", "6c", 0, 0, 0.2387], ["Se", "18h", 0.1536, 0.8464, 0.0881]], "relaxed_in": "r²SCAN", "starting_structure": "a calculated one, made by putting other elements into a structure from the Materials Project or the Crystallography Open Database and relaxing it with the learned potential PET-OMat"}, "values": {"is_altermagnet": false, "largest_spin_moment_within_a_sphere_μB": 4.22}, "ground_state": {"method": "r²SCAN", "program": "dft", "energy_above_hull_meV_per_atom": 32, "magnetic_order": "antiferromagnetic"}, "notes_on_the_results": {"notes": ["It isn't an altermagnet, since a translation takes one spin's atoms to the other's, which makes the two spins' bands the same at every k-point. None of the orders that were searched is one.", "The remaining notes are on the crystal's structure and ground state.", "Without a U, the gap in r²SCAN of a compound with moments on an open d shell can be several times too narrow."]}}